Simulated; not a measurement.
{"formula": "LiFe2F6", "space_group": "P4_2nm", "property": "phonon spectrum", "method": {"name": "harmonic phonons by finite displacements in r²SCAN+U", "program": "The DFT code for the forces and phonopy 4.13 for the dynamical matrices, with our own scripts for the force constants, their interpolation and the sums", "known_error": "In our tests of r²SCAN on magnetic insulators, mostly with a U, the highest optical frequency at Γ, without any longitudinal shift, was typically 1% from the measured one and at worst 35% (17 crystals), and the entropy, which lacks the spins' part, up to 22% too low (4). Those tests had phonopy's usual interpolation, and not this one, which hasn't been tested against measurement. It's least sure for the softest sound waves, which it can make too stiff or too soft, and so for the displacements, above all in layers, chains or molecules."}, "notes": ["The force constants are from frozen waves at 6 distinct wavevectors, on a superlattice that is at least 9 Å across.", "Its magnetic state has less symmetry than its space group, as has any distortion that comes with it, which can split modes, and where it makes two kinds of one named point, the softer is listed.", "The LO–TO splitting is from Born charges and ε∞ found by perturbation theory with PBEsol+U, on the crystal as relaxed in PBEsol+U, with a U of 3.5 eV on Fe, so the longitudinal modes and the highest frequency are less sure than the rest.", "The optical frequencies at Γ are without the shift of the longitudinal modes.", "On a superlattice under 10 Å across the displacements may be off by 5% or more, since it has few of the long waves on which they rest.", "The sums over the modes are given whether or not the crystal survives to each temperature, and leave out anharmonicity, thermal expansion and the spins' part.", "An instability between the calculated wavevectors could be missed, as could a weak one to a uniform strain.", "The Debye temperature is that of a Debye spectrum with the same mean frequency, and can lie far from the usual one, which rests on the sound waves.", "The remaining notes are on the crystal's structure and ground state.", "In our tests on five chlorides and bromides, the gap in r²SCAN with a U was up to 1.5 eV too narrow. We have tested no fluoride, whose gap may be several eV too narrow.", "r²SCAN+U can choose the wrong magnetic order, or give one to a crystal that really has none."], "values": {"has_imaginary_modes": false, "highest_frequency_cm-1": 583, "optical_frequencies_at_gamma_cm-1": [65, 82, 82, 116, 142, 142, 154, 156, 162, 162, 164, 192, 192, 193, 193, 202, 214, 214, 240, 253, 264, 264, 268, 283, 283, 295, 303, 310, 310, 318, 322, 333, 333, 343, 343, 352, 354, 374, 403, 403, 408, 418, 444, 444, 453, 462, 462, 474, 531, 536, 563], "highest_longitudinal_frequency_at_gamma_cm-1": 583, "frequencies_at_zone_boundary_cm-1": {"Z": [45, 45, 57, 58, 87, 87, 99, 99, 151, 151, 174, 174, 177, 177, 182, 182, 192, 192, 204, 204, 214, 214, 259, 259, 262, 262, 288, 288, 309, 309, 315, 315, 330, 330, 337, 337, 341, 341, 357, 357, 404, 404, 411, 411, 442, 442, 446, 446, 462, 462, 527, 527, 568, 568], "M": [86, 86, 95, 95, 113, 113, 118, 118, 125, 125, 156, 156, 167, 167, 172, 172, 194, 194, 201, 201, 201, 201, 241, 241, 284, 284, 286, 286, 301, 301, 316, 316, 326, 326, 346, 346, 350, 350, 367, 367, 377, 377, 408, 408, 458, 458, 461, 461, 473, 473, 509, 509, 527, 527], "A": [88, 88, 92, 92, 114, 114, 129, 130, 130, 135, 155, 156, 166, 167, 168, 169, 169, 194, 201, 201, 219, 219, 228, 228, 272, 272, 276, 295, 301, 301, 308, 318, 330, 330, 346, 356, 356, 359, 364, 368, 368, 385, 411, 411, 452, 459, 459, 467, 467, 475, 496, 510, 530, 531], "X": [94, 94, 101, 101, 126, 126, 128, 128, 140, 140, 151, 151, 174, 174, 185, 185, 203, 203, 211, 211, 234, 234, 235, 235, 252, 252, 274, 274, 285, 285, 306, 306, 313, 313, 332, 332, 352, 352, 361, 361, 383, 383, 411, 411, 443, 443, 451, 451, 482, 482, 532, 532, 570, 570], "R": [96, 96, 109, 109, 113, 113, 131, 131, 142, 142, 163, 163, 176, 176, 183, 183, 193, 193, 204, 204, 232, 232, 244, 244, 253, 253, 271, 271, 285, 285, 304, 304, 311, 311, 332, 332, 357, 357, 368, 368, 377, 377, 420, 420, 432, 432, 454, 454, 480, 480, 539, 539, 564, 564]}, "dispersion_cm-1": {"(ζ, 0, 0)": {"ζ = 0": [0, 0, 0, 65, 82, 83, 116, 142, 143, 154, 156, 162, 162, 164, 192, 192, 193, 202, 204, 214, 240, 241, 253, 264, 268, 268, 283, 285, 295, 303, 310, 311, 318, 322, 333, 336, 343, 352, 354, 362, 374, 403, 406, 408, 418, 444, 453, 454, 462, 474, 531, 536, 563, 583], "ζ = 1/4*": [50, 68, 85, 96, 99, 108, 118, 122, 138, 143, 153, 156, 177, 181, 188, 188, 192, 205, 205, 220, 222, 243, 248, 250, 259, 265, 274, 278, 290, 298, 301, 308, 316, 323, 332, 338, 343, 354, 360, 363, 380, 395, 409, 414, 415, 434, 447, 455, 473, 504, 529, 532, 557, 580], "ζ = 1/2": [94, 94, 101, 101, 126, 126, 128, 128, 140, 140, 151, 151, 174, 174, 185, 185, 203, 203, 211, 211, 234, 234, 235, 235, 252, 252, 274, 274, 285, 285, 306, 306, 313, 313, 332, 332, 352, 352, 361, 361, 383, 383, 411, 411, 443, 443, 451, 451, 482, 482, 532, 532, 570, 570]}, "(ζ, ζ, 0)": {"ζ = 0": [0, 0, 0, 65, 82, 83, 116, 142, 143, 154, 156, 162, 162, 164, 192, 192, 193, 202, 204, 214, 240, 241, 253, 264, 268, 268, 283, 285, 295, 303, 310, 311, 318, 322, 333, 336, 343, 352, 354, 362, 374, 403, 406, 408, 418, 444, 453, 454, 462, 474, 531, 536, 563, 583], "ζ = 1/4*": [57, 70, 92, 109, 111, 115, 120, 126, 137, 140, 158, 158, 167, 176, 177, 190, 195, 196, 205, 213, 224, 235, 237, 241, 244, 276, 277, 282, 295, 295, 307, 310, 317, 320, 336, 344, 347, 351, 358, 367, 387, 391, 406, 415, 419, 439, 453, 467, 472, 498, 514, 535, 544, 568], "ζ = 1/2": [86, 86, 95, 95, 113, 113, 118, 118, 125, 125, 156, 156, 167, 167, 172, 172, 194, 194, 201, 201, 201, 201, 241, 241, 284, 284, 286, 286, 301, 301, 316, 316, 326, 326, 346, 346, 350, 350, 367, 367, 377, 377, 408, 408, 458, 458, 461, 461, 473, 473, 509, 509, 527, 527]}, "(0, 0, ζ)": {"ζ = 0": [0, 0, 0, 65, 82, 82, 116, 142, 142, 154, 156, 162, 162, 164, 192, 192, 193, 193, 202, 214, 214, 240, 253, 264, 264, 268, 283, 283, 303, 310, 310, 318, 322, 332, 333, 333, 343, 343, 354, 372, 392, 403, 403, 418, 442, 444, 444, 453, 462, 462, 520, 536, 563, 565], "ζ = 1/4*": [25, 25, 52, 71, 73, 73, 105, 136, 148, 148, 164, 164, 166, 178, 188, 188, 192, 192, 196, 214, 214, 229, 256, 261, 261, 266, 286, 286, 307, 310, 310, 320, 322, 333, 335, 335, 342, 342, 354, 365, 400, 403, 403, 416, 443, 443, 443, 451, 462, 462, 522, 533, 565, 567], "ζ = 1/2": [45, 45, 57, 58, 87, 87, 99, 99, 151, 151, 174, 174, 177, 177, 182, 182, 192, 192, 204, 204, 214, 214, 259, 259, 262, 262, 288, 288, 309, 309, 315, 315, 330, 330, 337, 337, 341, 341, 357, 357, 404, 404, 411, 411, 442, 442, 446, 446, 462, 462, 527, 527, 568, 568]}}, "density_of_states": {"bin_width_cm-1": 40, "percent_of_modes": [0, 2, 9, 10, 12, 9, 8, 11, 10, 7, 7, 6, 3, 5, 2]}, "mean_frequency_cm-1": 285, "mean_frequency_by_element_cm-1": {"Li": 325, "Fe": 244, "F": 292}, "debye_temperature_of_the_mean_frequency_K": 547, "widest_gap_cm-1": 0, "zero_point_energy_meV_per_atom": 53.0, "vibrational_free_energy_meV_per_atom": {"50 K": 53, "100 K": 51, "200 K": 41, "298 K": 22, "600 K": -76, "1000 K": -262}, "vibrational_entropy_J_per_K_mol_atoms": {"50 K": 1.2, "100 K": 5.3, "200 K": 14.7, "298 K": 22.4, "600 K": 38.3, "1000 K": 50.6}, "isochoric_heat_capacity_J_per_K_mol_atoms": {"50 K": 3.1, "100 K": 9.4, "200 K": 17.5, "298 K": 20.9, "600 K": 23.8, "1000 K": 24.5}, "isochoric_specific_heat_at_298_K_J_per_g_K": 0.81, "mean_on_site_force_constant_N_per_m": {"Li": 46, "Fe": 261, "F": 116}, "rms_displacement_along_one_axis_at_298_K_Å": {"Li": 0.126, "Fe": 0.083, "F": 0.108}, "rms_displacement_along_one_axis_at_0_K_Å": {"Li": 0.09, "Fe": 0.042, "F": 0.063}, "rms_displacement_by_axis_at_298_K_Å": {"Li": {"c": 0.117, "perpendicular to c": 0.131}, "Fe": {"c": 0.08, "perpendicular to c": 0.085}, "F": {"c": 0.099, "perpendicular to c": 0.113}}}, "structure": {"cell": {"a": 4.666, "c": 9.287}, "sites": [["Li", "2a", 0, 0, 0], ["Fe", "2a", 0, 0, 0.3301], ["Fe", "2a", 0, 0, 0.6624], ["F", "4c", 0.1986, 0.1986, 0.5072], ["F", "4c", 0.1952, 0.1952, 0.8222], ["F", "4c", 0.2074, 0.2074, 0.1606]], "relaxed_in": "r²SCAN+U (U = 2.5 eV on Fe)", "starting_structure": "a measured one from the Crystallography Open Database"}, "ground_state": {"method": "r²SCAN+U", "program": "dft", "energy_above_hull_meV_per_atom": 0, "magnetic_order": "antiferromagnetic"}, "notes_on_the_results": {"notes": ["For the interpolation, each force constant, apart from the dipoles' part, which is summed by Ewald's method, is shared among its pair's periodic images, with weights that fall as the seventh power of their distance, and the shares are then adjusted to meet Born and Huang's conditions of rotational invariance and zero stress. That leaves the modes at the superlattice's own wavevectors as they were calculated.", "The zone's boundary is listed only where a wave doubles the cell. The softest mode there has 51% of its kinetic energy on Fe and 46% on F, and moves the atoms mostly perpendicular to c.", "The spectrum has no gap wider than 6 cm⁻¹.", "The forces are those of its calculated antiferromagnetic order at 0 K.", "The dispersion's lines are in the reciprocal axes of the conventional cell, and run from Γ up to the wave that doubles the primitive cell. A point with * is interpolated, which is least sure for the lowest branches, and can make a real mode imaginary, or an imaginary one real. At ζ = 0 the longitudinal modes have their shift for that direction. On a superlattice under 10 Å across, a low mode with * can be off by half or more, as one was in our test of HfVGe. The moments make some equivalent directions unlike. Each line is only one of those, and its indices don't say which."]}, "run_times": {"this_property": ["r²SCAN+U single point, 145 runs (spin-polarised): from 44 s (18 atoms, 384 k-points) to 7.7 min (36 atoms, 192 k-points) on 16 vCPUs, summing to 8.4 h.", "PBEsol+U single point, 4 runs (18 atoms, spin-polarised): from 10 s (32 k-points, light settings) to 17 s (48 k-points) on 4 vCPUs (AMD EPYC), summing to 55 s.", "PBEsol+U single point (18 atoms, 256 k-points, spin-polarised): 27 s on 16 vCPUs (AMD EPYC).", "PBEsol+U search for the lowest filling of the orbitals, 2 runs (18 atoms, 16 k-points, spin-polarised, light settings): 10 to 47 s each on 4 vCPUs (AMD EPYC).", "PBEsol+U relaxation, 2 runs (18 atoms, spin-polarised): 14 s (192 k-points, 2 steps) and 25 s (100 k-points, 9 steps) on 16 vCPUs (AMD EPYC).", "PBEsol+U single point with band energies, 2 runs (18 atoms, 192 k-points, spin-polarised): 20 s (bands at 45 k-points) and 26 s (bands at 106 k-points) on 16 vCPUs (AMD EPYC).", "PBEsol+U DFPT permittivity and Born charges with their ground state (18 atoms, 144 k-points, 576-point k-mesh for the field's response in a reduced basis, spin-polarised): 6.9 min on 16 vCPUs (AMD EPYC).", "phonopy, phonon spectrum and thermal properties from given force constants (18 atoms): 3 s on 4 vCPUs (AMD EPYC).", "phonopy, phonon spectrum and thermal properties from given force constants (18 atoms): 24 s on 1 vCPU (Intel Xeon).", "phonopy, phonon density of states from given force constants (18 atoms): 7 s on 1 vCPU (Intel Xeon).", "phonopy, phonon dispersion from given force constants (18 atoms): 1 s on 1 vCPU (Intel Xeon).", "Together these used 137 vCPU-hours."]}}